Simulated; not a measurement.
{"formula": "Li2Cd2TeO6", "space_group": "C2/m", "property": "Bader charges", "method": {"name": "r²SCAN, with Bader's analysis of the density", "program": "our DFT code", "known_error": "In our tests on over 100 crystals, our DFT code's and VASP's mean charges of an element differed by 0.01 e in the median, and by about 0.3 e at most, in perchlorates, where our DFT code's match a calculation with all the electrons."}, "notes": ["A Bader charge is not an oxidation state: in a salt it's usually smaller, and in an alloy it also counts how the atoms share the space.", "Our own script averages the atoms' charges, and gives any maximum of the density on a bond between two like atoms of a non-metal or metalloid to those atoms.", "The values leave out spin–orbit coupling.", "The remaining notes are on the crystal's structure and ground state.", "The gap of an oxide of Zn, Cd, In or tetravalent Sn in r²SCAN is often half the real one."], "structure": {"cell": {"a": 5.664, "b": 9.715, "c": 5.231, "beta": 104.92}, "sites": [["Li", "4g", 0, 0.1348, 0], ["Cd", "4h", 0, 0.3372, 0.5], ["Te", "2c", 0, 0, 0.5], ["O", "4i", 0.2191, 0, 0.2714], ["O", "8j", 0.1884, 0.1447, 0.719]], "relaxed_in": "r²SCAN", "starting_structure": "a calculated one from the Alexandria database"}, "values": {"mean_charges_e": {"Li": 0.91, "Cd": 1.31, "Te": 3.33, "O": -1.29}, "mean_basin_volumes_Å3": {"Li": 3.5, "Cd": 15.0, "Te": 8.5, "O": 15.5}}, "ground_state": {"method": "r²SCAN", "program": "our DFT code", "energy_above_hull_meV_per_atom": 67, "magnetic_order": "none"}, "run_times": {"this_property": ["Our DFT code, r²SCAN single point with Bader charges (11 atoms, 288 k-points): 27 s on 4 vCPUs (Intel Xeon)."]}}